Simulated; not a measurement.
{"formula": "Sc3Sb2Te", "space_group": "P6_3/mmc", "property": "optical response and colour of a metal", "method": {"name": "r²SCAN+rVV10", "program": "our DFT code", "known_error": "In our tests on 21 metals, its reflectance near 633 nm missed the measured one by 4 percentage points in the median, but by 19 to 28 in copper, TiN and AuAl₂, and in an earlier test by 38 in VN."}, "notes": ["The spectrum is that of independent particles, without local fields or spin–orbit coupling. The free electrons' damping isn't calculated, but taken as 0.1 eV. The transitions between bands are smeared by 0.1 eV, and their lifetimes, which would smooth peaks and dips, are left out.", "A reflectance is a flat surface's at normal incidence, and the colour is that of its mirror reflection in daylight. They and ε are means over polarisations. The film is free-standing and has that mean ε, and the sunlight is AM1.5G. The sphere is far smaller than the wavelength, and a value for a range is a mean over photon energy.", "The lowest plasmon is taken as the first energy at which ε₁ rises through zero with an ε₂ under 2, or under 5 if that zero is sharp. The strongest peak of energy loss can lie far higher. Over 8 eV ε₁ often grazes zero, so the plasmon can be many eV wide, and another zero could have counted. Its energy hasn't been tested against measurement."], "values": {"unscreened_plasma_energy_of_free_electrons_eV": 2.79, "least_unscreened_plasma_energy_over_polarisations_eV": 1.16, "polarisation_of_plasmon_and_onset": "across c", "lowest_plasmon_eV": 16.07, "interband_onset_eV": null, "reflectance_percent": {"450 nm": 41, "550 nm": 39, "633 nm": 36, "650 nm": 35}, "permittivity_at_633_nm": {"ε1": 9.0, "ε2": 9.4}, "interband_ε2": {"0.5 eV": 34, "0.75 eV": 21, "1 eV": 13, "1.25 eV": 10, "1.5 eV": 8.9, "2 eV": 9.6, "3 eV": 12, "5 eV": 8.1}, "colour_CIELAB": {"L*": 69, "a*": -3, "b*": -3, "C*": 4}, "sunlight_absorbed_by_an_opaque_piece_percent": 59, "daylight_through_a_10_nm_film_percent": 35, "width_of_hyperbolic_range_eV": 0.13, "absorption_of_a_small_sphere_in_water_um2_per_um3": {"400 to 700 nm": 12, "700 to 1350 nm": 8.0}, "mean_interband_ε2_from_800_to_2500_nm": 16}, "structure": {"cell": {"a": 4.152, "c": 20.275}, "sites": [["Sc", "2a", 0, 0, 0], ["Sc", "4f", "1/3", "2/3", 0.16], ["Sb", "4f", "1/3", "2/3", 0.5824], ["Te", "2b", 0, 0, 0.25]], "relaxed_in": "r²SCAN+rVV10", "starting_structure": "a guess, made by putting other elements into another crystal's structure, and relaxing or resizing it with learned potentials"}, "ground_state": {"method": "r²SCAN+rVV10", "program": "our DFT code", "energy_above_hull_meV_per_atom": 0, "magnetic_order": "none"}, "notes_on_the_results": {"notes": ["The free electrons' plasma energy is 2.79 eV (3.3 across c and 1.2 along c). The plasmon is given for light polarised across c, where the crystal conducts best. That polarisation's ε₁ first rises through zero at 0.69 eV, but with an ε₂ of 17 that is too damped to count as a plasmon. The lowest zero that is sharp, or has little loss, is the plasmon at 16.07 eV.", "Up to 8 eV, the mean ε₂ of the transitions between bands has local peaks of 35 at 0.6 eV and 13 at 2.6 eV. For light polarised across c, the ε₂ of the transitions between bands is already over 1 at 0.3 eV, the lowest energy that is looked at, so no onset is given. A clear window, in which it stays under 1 just above the plasmon, is looked for only where the plasmon lies under 5 eV.", "The absorption of a small sphere of it in water has no strong, clear peak between 0.5 and 5 eV, but rises to 58 μm² per μm³ by 5 eV. The sphere's plasmon needs ε₁ near −3.5 and a small ε₂.", "From 0.3 eV, the lowest energy that is looked at, to 0.43 eV the crystal is hyperbolic: ε₁ is negative for one polarisation and positive for another, and in both larger in size than ε₂. The loss matters least at 0.33 eV, where ε is −70 + 30i across c and 74 + 30i along c. Its upper end is set by the positive ε₁, and just beyond it ε is 69 + 75i along c.", "The remaining notes are on the crystal's structure and ground state.", "An estimate puts this formula's other structure higher. It rests on a stored DFT result in VASP's r²SCAN, shifted by a fit to the scale of our DFT code's r²SCAN+rVV10. Only the shift depends on a structure that a learned potential relaxed."]}, "run_times": {"this_property": ["Our DFT code, r²SCAN+rVV10 single point with independent-particle optics (12 atoms, 363 k-points, 114 empty bands): 58 min on 4 vCPUs (AMD EPYC)."]}}